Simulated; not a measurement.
{"formula": "BaLaS2", "space_group": "P6_3/mmc", "property": "orbital make-up of the electronic states", "method": {"name": "r²SCAN+rVV10, with Löwdin's projections of the states", "program": "our DFT code", "known_error": "In our tests on 61 crystals, our DFT code and VASP agreed within 0.05 eV on a centre and 1 point on a share nine times in ten, but another choice of orbitals often changes a share by 10 to 60% of itself, and typically moves a centre by 0.1 eV, or by 0.3 for an early metal's d and 0.7 for a metal's p."}, "notes": ["Our DFT code projects the states on free atoms' orbitals, made orthogonal by Löwdin's method, and our own script averages over energy, so counts and shares are approximate.", "A shell's centre is the mean energy of the middle 80% of its filled states, over all its element's atoms, and its marks are the means around their 10% and 90% points. Its count includes its share of the bonds, so a formally empty shell has one too.", "Energies are from the Fermi level, and states are counted down to −12 eV, or −17 for Ba 5p, La 5d and S 3p. A shell may have gaps between its marks, so its centre is a mean and needn't be a level. Weight in a distant band can pull a mark far out, and the centre too.", "Densities of states are of both spins, and are converged to about 5%, except beside narrow peaks and in dips. Those at the Fermi level are averaged over about 0.1 eV, so beside a steep edge they take in its tail.", "The rest of the states lies in shells that aren't named, such as most elements' outer s, or in no orbital, as between the atoms. Most metals' empty p shells aren't projected on, so their neighbours' counts and shares take in part of that weight.", "The empty d shell of Ba is projected on for the shares, and not for the counts.", "The d shells of Ba and La are wide enough to take in part of the neighbours' states, so their weight in the filled states and at the Fermi level can be too high.", "The f shell of La is empty in the free atom, so its count is mixed in from other states, and its weight in the filled states and at the Fermi level depends much on the projection.", "These states are calculated without spin–orbit coupling, which would split Ba 5p."], "caution": "The crystal's structure or ground state is in some doubt; see the notes after the results.", "structure": {"cell": {"a": 4.241, "c": 14.543}, "sites": [["Ba", "2c", "1/3", "2/3", 0.25], ["La", "2a", 0, 0, 0], ["S", "4f", "1/3", "2/3", 0.6126]], "relaxed_in": "r²SCAN+rVV10", "starting_structure": "a calculated one from the Alexandria database"}, "values": {"filled_shells": {"Ba 5p": {"electrons_per_atom": 6.0, "centre_eV": -14.29, "lower_mark_eV": -15.1, "upper_mark_eV": -13.1}, "La 5d": {"electrons_per_atom": 2.1, "centre_eV": null, "lower_mark_eV": null, "upper_mark_eV": -0.2}, "La 4f": {"electrons_per_atom": 0.2, "centre_eV": -3.13, "lower_mark_eV": -4.5, "upper_mark_eV": -0.1}, "S 3p": {"electrons_per_atom": 4.9, "centre_eV": -4.23, "lower_mark_eV": -5.0, "upper_mark_eV": -3.6}}, "states_at_the_fermi_level_per_eV_per_atom": 0.47, "mean_states_per_eV_per_atom_in_ranges_from_the_fermi_level": {"−1.5 to 0 eV": 0.17, "−0.3 to 0 eV": 0.42, "0 to 0.3 eV": 0.49, "0 to 1.5 eV": 1.01}, "shares_at_the_fermi_level_percent": {"La 5d": 48, "Ba 5d": 31, "La 4f": 7, "S 3p": 6, "the rest": 7}, "states_at_the_fermi_level_per_eV_per_atom_of_its_element": {"Ba 5d": 0.59, "La 5d": 0.91, "La 4f": 0.14, "S 3p": 0.056}}, "ground_state": {"method": "r²SCAN+rVV10", "program": "our DFT code", "energy_above_hull_meV_per_atom": 50, "magnetic_order": "none"}, "notes_on_the_results": {"notes": ["Part of La 5d lies far down, among the s bands, which pull its lower mark down to −11.2 eV, and can pull its centre too, which comes out at −3.91 eV, so neither is given as a value.", "Within 1.5 eV of the Fermi level the density of states, per eV and atom and averaged over about 0.1 eV, is highest (4.07) at the upper end of that range. Unaveraged, it is under 0.002, as in a gap or a very light band, from about −3.22 to −1.02 eV.", "The remaining notes are on the crystal's structure and ground state.", "Another structure of this formula, one from Alexandria in space group R-3m, lies 23 meV per atom below the crystal."]}, "run_times": {"this_property": ["Our DFT code, r²SCAN+rVV10 single point with density of states, 2 runs (8 atoms, 300 k-points, 1,620-point k-mesh for the density of states): 7 to 10 s each on 16 vCPUs (AMD EPYC).", "Of these, the runs added for the analysis of the shells (methods run: r²SCAN+rVV10) used 1.9 vCPU-minutes.", "Of these, the runs added for the analysis of the Fermi level (methods run: r²SCAN+rVV10) used 2.7 vCPU-minutes.", "A calculation may also rest on runs that weren't added for it."]}}